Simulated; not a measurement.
{"material": "amorphous SiO₂/largely crystalline HfO₂ with an oxide layer of 75% Nb and 25% Ac", "family": "dipole layers between amorphous silica and largely crystalline hafnia", "design": {"dopant": "Ac", "codopant": "Nb", "share": 75}, "added_cations_1e14_per_cm2": {"Ac": 1.81, "Nb": 5.44}, "method": "Learned potentials made this structure. NEP89 quenched the two films, and PET-MAD relaxed them, and then, with every mass set to 25 u, melted the middle of the stack at 5000 K, held it at 3200 K for 4.5 ps, cooled it to 1400 K in 9 ps and then to 100 K, and relaxed it. r²SCAN at 500 eV (PAW, Γ point, dipole correction) then relaxed it for up to 12 steps, towards 0.12 eV/Å. Atoms tagged 0 stayed where the potentials put them, and those tagged 2 moved as one body. The undoped stacks' and crystalline oxides' values were calculated beforehand in the DFT code, with the same PAW files. A threshold shift is the vacuum step of a blank, which is the same stack with a layer of HfO₂, less this stack's.", "check_against_measurements": "This method missed its check: for six elements, differences between mean shifts were 0.32 V off, where 0.25 was allowed and predicting no change gives 0.44. That supports a large change's direction, and not its size. The other quantities are unchecked. No measured shift was compared for Ac. No measured shift was compared for Nb.", "limits": "There is no silicon channel, gate metal or fixed charge, and the layer was put at the interface by hand. The potentials have no explicit long-range electrostatics. PET-MAD's energies favour large dipoles more than r²SCAN's do, so it probably exaggerates differences between layers. The slab's free faces can set its gap. The melt's height is fixed by an assumed volume for each oxide, which the added thickness mostly repeats.", "note": "This is one small glass. Its step scatters from glass to glass by 0.6 to 1.2 V, depending on the layer, so only the mean of many is a prediction. A state's shares are as the DFT code divides it among the atoms, and another division would give other shares.", "zero_of_the_shifts": "The blank only adds HfO₂ to HfO₂, which should shift nothing, yet its vacuum step lies 0.26 ± 0.05 V from that of the stack with no layer, for an unknown cause. So the zero of these shifts is unsure by about that much, and those from the blank were mostly more negative than the measured ones. This layer's mean shift is negative from the blank and positive from the stack with no layer, so the calculation doesn't show which way it moves a threshold.", "threshold_shift_of_all_cells_V": {"mean": -0.181, "standard_error": 0.074, "cells": 128, "mean_from_the_stack_with_no_layer": 0.084}, "r2SCAN": {"vacuum_step_hafnia_less_silica_eV": -0.168, "slab_gap_eV": 3.202, "highest_filled_state_shares": {"Si": 0.01, "O": 0.95, "Hf": 0.02, "Nb": 0.01, "Ac": 0.01}, "lowest_empty_state_shares": {"Si": 0.0, "O": 0.32, "Hf": 0.04, "Nb": 0.63, "Ac": 0.0}, "threshold_shift_V": -0.228, "largest_force_left_eV_per_angstrom": 0.105, "dopants": {"Ac": {"effective_coordination_number": 6.52, "oxygen_bond_angstrom": 2.56, "share_of_its_oxygens_on_Si": 0.23, "share_of_its_oxygens_on_Hf": 0.77}, "Nb": {"effective_coordination_number": 5.21, "oxygen_bond_angstrom": 1.952, "share_of_its_oxygens_on_Si": 0.24, "share_of_its_oxygens_on_Hf": 0.56}}, "Si_O_Si_bridges": 42, "oxygens_on_one_Si": 12, "O_O_bonds": 0}, "structure_from_the_learned_potentials": {"cell_angstrom": [10.5, 10.5, 31.0], "elements": "Si O O Si Si Si Si O O Si Si O Si O O O O O O Si O O Si O O O O Si O Si O Si O O O O O O Si O O O Si O Si O Si Si O Si O Si Si O O Si O O O O O O O Si O Si O O O O O O O O O O Hf O O O O O O Hf Hf O Hf Hf Hf Hf O Hf O O Hf Hf Hf O O O O O O Hf Hf O O O O O O O Hf O O Hf O O O O O Hf O Hf O O O O O O O Hf O Hf O Hf Hf O O O Hf O Hf Hf O O O O O O O O Nb Nb O O Ac Nb O O O Nb Ac O O Nb O O Nb O", "tags": "11100111110010101000110110011010100010101011100001110010100110110111010111121121121111111211121121112122112111212211122121112212122112112111221111111111111111111111111111", "positions_angstrom": [[2.897, 8.057, 17.359], [4.768, 5.337, 10.369], [3.536, 8.021, 11.743], [3.596, 3.694, 6.816], [5.059, 10.08, 8.636], [8.216, 3.235, 12.594], [3.368, 7.267, 13.181], [9.725, 3.303, 15.958], [6.221, 5.573, 15.388], [0.793, 8.82, 13.86], [6.963, 6.134, 8.403], [6.933, 4.547, 8.694], [9.442, 9.681, 11.331], [4.485, 0.013, 5.426], [2.972, 4.557, 15.964], [4.47, 0.942, 7.94], [2.665, 8.569, 18.898], [0.477, 1.61, 8.083], [4.698, 9.013, 7.488], [1.615, 8.083, 7.275], [3.553, 5.655, 12.883], [10.257, 5.825, 9.558], [4.222, 6.594, 6.769], [0.462, 4.187, 11.65], [8.068, 3.646, 11.015], [10.227, 4.294, 7.425], [6.672, 10.283, 8.802], [4.398, 9.35, 11.43], [1.585, 1.669, 12.315], [5.058, 1.201, 6.422], [8.303, 4.47, 13.663], [3.952, 9.093, 6.024], [10.031, 10.361, 9.956], [4.401, 7.62, 5.488], [2.312, 8.982, 6.066], [0.42, 6.954, 7.202], [1.888, 7.599, 13.734], [8.428, 6.353, 7.701], [4.554, 3.752, 9.878], [5.656, 6.439, 7.511], [1.711, 10.183, 14.141], [4.059, 3.789, 8.363], [2.577, 0.74, 13.208], [3.457, 3.55, 11.124], [7.275, 3.271, 9.647], [4.502, 2.638, 5.972], [7.608, 0.792, 7.903], [0.862, 3.185, 7.9], [8.03, 2.126, 8.775], [7.059, 7.782, 11.184], [10.4, 8.508, 15.154], [0.888, 4.948, 10.305], [9.959, 5.845, 7.941], [2.048, 3.235, 6.8], [8.556, 8.363, 11.011], [10.395, 0.1, 8.337], [6.824, 7.025, 9.766], [1.39, 3.783, 9.327], [3.802, 5.15, 6.168], [4.154, 9.826, 9.922], [3.786, 0.033, 12.388], [8.996, 0.065, 7.474], [1.21, 3.62, 14.02], [3.456, 5.203, 11.338], [0.916, 9.347, 8.076], [0.629, 2.947, 12.662], [5.79, 2.741, 10.083], [5.983, 9.018, 11.485], [6.688, 1.162, 6.587], [2.14, 5.889, 10.696], [2.917, 7.122, 7.684], [6.872, 6.873, 12.536], [2.918, 5.983, 19.721], [7.414, 3.323, 19.138], [1.248, 4.467, 18.016], [6.876, 0.319, 25.575], [6.35, 6.706, 17.55], [10.159, 2.25, 18.645], [8.806, 6.096, 23.934], [10.468, 5.629, 20.547], [9.261, 2.818, 20.914], [10.07, 4.055, 23.193], [0.526, 0.074, 16.79], [5.371, 3.307, 19.596], [3.337, 5.198, 17.93], [3.473, 3.284, 18.767], [2.571, 0.75, 16.31], [5.376, 6.733, 21.017], [0.241, 2.404, 22.194], [5.403, 5.896, 24.444], [9.264, 7.705, 21.734], [5.692, 2.394, 22.72], [7.679, 6.198, 20.041], [3.716, 9.487, 24.402], [5.811, 10.241, 20.863], [10.446, 6.015, 22.627], [7.742, 7.674, 23.228], [5.082, 4.731, 20.864], [3.176, 1.577, 14.453], [3.258, 9.362, 16.5], [6.788, 4.897, 25.418], [1.581, 3.374, 20.767], [0.508, 7.597, 23.698], [5.636, 9.938, 24.384], [1.247, 7.1, 19.69], [6.699, 8.44, 21.496], [7.55, 2.762, 23.485], [6.42, 6.14, 22.697], [4.54, 0.03, 19.343], [1.336, 8.547, 21.047], [2.128, 2.559, 23.319], [5.368, 4.869, 18.131], [2.88, 0.631, 23.147], [6.201, 7.966, 24.554], [7.965, 8.057, 17.751], [8.288, 8.316, 19.816], [3.958, 7.367, 22.2], [6.521, 0.351, 22.767], [4.762, 4.183, 23.421], [6.474, 1.736, 20.717], [3.649, 6.627, 24.946], [3.056, 4.069, 22.283], [10.432, 5.653, 15.76], [8.438, 1.37, 19.711], [8.684, 9.353, 23.846], [10.028, 0.887, 23.289], [9.021, 0.766, 15.026], [9.04, 2.483, 25.524], [1.546, 7.123, 17.294], [1.976, 5.722, 22.912], [4.596, 1.373, 23.971], [8.798, 4.738, 19.461], [4.311, 1.553, 16.788], [8.318, 1.012, 24.405], [4.149, 2.473, 21.394], [10.369, 9.432, 22.447], [8.442, 4.138, 24.619], [9.62, 2.429, 12.818], [1.469, 0.768, 21.425], [9.317, 10.2, 20.681], [2.599, 7.754, 23.702], [1.594, 9.686, 23.45], [2.65, 10.161, 20.125], [9.766, 7.396, 16.692], [8.429, 0.204, 12.067], [10.053, 7.767, 18.811], [3.924, 10.117, 21.748], [6.131, 0.723, 14.912], [7.432, 9.037, 14.058], [8.28, 0.949, 17.658], [5.724, 7.665, 19.206], [8.272, 6.788, 15.358], [6.52, 7.303, 14.422], [1.115, 4.203, 15.802], [7.02, 2.277, 13.117], [1.365, 2.39, 16.624], [5.96, 10.263, 17.192], [8.266, 4.7, 15.589], [8.482, 5.442, 17.562], [4.62, 7.673, 14.08], [6.048, 8.128, 16.131], [7.648, 0.38, 13.848], [5.126, 3.027, 14.961], [7.206, 10.069, 19.422], [2.147, 0.989, 18.645], [1.554, 2.785, 18.954], [4.101, 6.97, 17.232], [0.078, 9.168, 12.431], [9.824, 1.427, 16.684], [7.186, 3.328, 16.075]]}, "structure_after_r2SCAN": {"cell_angstrom": [10.5, 10.5, 31.0], "elements": "Si O O Si Si Si Si O O Si Si O Si O O O O O O Si O O Si O O O O Si O Si O Si O O O O O O Si O O O Si O Si O Si Si O Si O Si Si O O Si O O O O O O O Si O Si O O O O O O O O O O Hf O O O O O O Hf Hf O Hf Hf Hf Hf O Hf O O Hf Hf Hf O O O O O O Hf Hf O O O O O O O Hf O O Hf O O O O O Hf O Hf O O O O O O O Hf O Hf O Hf Hf O O O Hf O Hf Hf O O O O O O O O Nb Nb O O Ac Nb O O O Nb Ac O O Nb O O Nb O", "tags": "11100111110010101000110110011010100010101011100001110010100110110111010111121121121111111211121121112122112111212211122121112212122112112111221111111111111111111111111111", "positions_angstrom": [[3.129, 8.244, 17.254], [4.813, 5.382, 10.324], [3.616, 8.076, 11.741], [3.596, 3.694, 6.816], [5.059, 10.08, 8.636], [8.362, 3.352, 12.543], [3.472, 7.327, 13.18], [9.924, 3.473, 15.849], [6.424, 5.731, 15.373], [0.912, 8.927, 13.796], [6.963, 6.134, 8.403], [6.933, 4.547, 8.694], [9.494, 9.727, 11.31], [4.485, 0.013, 5.426], [3.164, 4.743, 15.855], [4.47, 0.942, 7.94], [2.904, 8.781, 18.784], [0.477, 1.61, 8.083], [4.698, 9.013, 7.488], [1.615, 8.083, 7.275], [3.593, 5.718, 12.832], [10.271, 5.849, 9.545], [4.222, 6.594, 6.769], [0.522, 4.288, 11.638], [8.169, 3.708, 10.954], [10.227, 4.294, 7.425], [6.672, 10.283, 8.802], [4.466, 9.4, 11.408], [1.691, 1.75, 12.229], [5.058, 1.201, 6.422], [8.473, 4.614, 13.573], [3.952, 9.093, 6.024], [10.084, 10.396, 9.942], [4.401, 7.62, 5.488], [2.312, 8.982, 6.066], [0.42, 6.954, 7.202], [1.994, 7.69, 13.722], [8.428, 6.353, 7.701], [4.586, 3.787, 9.869], [5.656, 6.439, 7.511], [1.829, 10.284, 14.032], [4.059, 3.789, 8.363], [2.697, 0.847, 13.137], [3.478, 3.622, 11.103], [7.304, 3.285, 9.649], [4.502, 2.638, 5.972], [7.608, 0.792, 7.903], [0.862, 3.185, 7.9], [8.03, 2.126, 8.775], [7.116, 7.837, 11.137], [10.526, 8.671, 15.103], [0.932, 4.998, 10.269], [9.959, 5.845, 7.941], [2.048, 3.235, 6.8], [8.614, 8.413, 10.972], [10.395, 0.1, 8.337], [6.857, 7.058, 9.737], [1.39, 3.783, 9.327], [3.802, 5.15, 6.168], [4.144, 9.82, 9.9], [3.902, 0.123, 12.329], [8.996, 0.065, 7.474], [1.373, 3.712, 13.936], [3.492, 5.28, 11.286], [0.916, 9.347, 8.076], [0.747, 3.025, 12.609], [5.82, 2.778, 10.117], [6.049, 9.078, 11.421], [6.688, 1.162, 6.587], [2.191, 5.952, 10.602], [2.917, 7.122, 7.684], [6.94, 6.924, 12.474], [3.104, 6.161, 19.621], [7.633, 3.567, 19.044], [1.434, 4.643, 17.904], [7.132, 0.568, 25.458], [6.521, 6.878, 17.464], [10.378, 2.438, 18.538], [9.061, 6.344, 23.818], [10.699, 5.882, 20.449], [9.528, 3.08, 20.788], [10.326, 4.304, 23.077], [0.714, 0.247, 16.699], [5.575, 3.515, 19.479], [3.512, 5.398, 17.826], [3.671, 3.48, 18.655], [2.79, 0.937, 16.239], [5.657, 6.942, 20.913], [0.503, 2.654, 22.094], [5.659, 6.144, 24.328], [9.51, 7.947, 21.624], [5.938, 2.659, 22.614], [7.911, 6.417, 19.943], [3.972, 9.736, 24.286], [6.05, 10.47, 20.768], [10.699, 6.261, 22.527], [7.998, 7.922, 23.112], [5.3, 4.939, 20.761], [3.308, 1.708, 14.354], [3.467, 9.54, 16.38], [7.044, 5.146, 25.302], [1.818, 3.614, 20.657], [0.764, 7.845, 23.582], [5.892, 10.187, 24.268], [1.472, 7.336, 19.582], [6.948, 8.667, 21.39], [7.805, 3.011, 23.368], [6.697, 6.36, 22.586], [4.779, 0.259, 19.241], [1.589, 8.786, 20.932], [2.383, 2.807, 23.203], [5.554, 5.061, 18.047], [3.136, 0.879, 23.031], [6.457, 8.215, 24.438], [8.16, 8.211, 17.657], [8.529, 8.531, 19.71], [4.235, 7.591, 22.083], [6.777, 0.6, 22.651], [5.017, 4.431, 23.305], [6.704, 1.968, 20.608], [3.905, 6.876, 24.83], [3.309, 4.33, 22.152], [10.67, 5.834, 15.647], [8.665, 1.595, 19.626], [8.94, 9.602, 23.729], [10.284, 1.136, 23.173], [9.13, 0.904, 14.997], [9.296, 2.731, 25.408], [1.802, 7.272, 17.222], [2.232, 5.97, 22.796], [4.852, 1.622, 23.854], [9.035, 4.941, 19.383], [4.51, 1.75, 16.69], [8.574, 1.26, 24.289], [4.383, 2.7, 21.298], [10.619, 9.679, 22.346], [8.698, 4.387, 24.503], [9.737, 2.502, 12.788], [1.742, 1.023, 21.307], [9.579, 10.454, 20.581], [2.855, 8.003, 23.586], [1.85, 9.934, 23.334], [2.896, 10.376, 20.018], [9.933, 7.534, 16.62], [8.496, 0.303, 11.978], [10.293, 8.018, 18.694], [4.169, 10.345, 21.638], [6.235, 0.816, 14.766], [7.589, 9.153, 13.947], [8.479, 1.17, 17.604], [5.934, 7.883, 19.109], [8.461, 6.922, 15.238], [6.696, 7.452, 14.362], [1.313, 4.368, 15.695], [7.147, 2.424, 13.062], [1.557, 2.562, 16.545], [6.184, 10.44, 17.124], [8.45, 4.844, 15.51], [8.759, 5.617, 17.463], [4.744, 7.694, 14.064], [6.244, 8.3, 16.04], [7.778, 0.524, 13.781], [5.283, 3.223, 14.831], [7.446, 10.271, 19.343], [2.354, 1.178, 18.54], [1.76, 2.974, 18.858], [4.329, 7.151, 17.153], [0.152, 9.224, 12.38], [10.022, 1.602, 16.597], [7.374, 3.478, 15.994]]}, "run_times": ["melt and quench of 2 cells with the learned potential PET-MAD, 64 runs (170 atoms): 3,037 to 6,193 s each on 4 vCPUs (AMD EPYC, Intel Xeon).", "r²SCAN relaxation, 128 runs (170 atoms): 350 to 2,711 s each on 16 vCPUs (AMD EPYC, Intel Xeon).", "HSE06 single point, 4 runs (170 atoms): 1,071 to 3,193 s each on 16 vCPUs (AMD EPYC, Intel Xeon)."]}